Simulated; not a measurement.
{"series": "Permittivity and gap: a (hkl) superlattice of perovskite CaTiO₃ and CaZrO₃, with 1 and 1 planes of cations in turn, stress-free", "what_changes": "the layers' plane", "about": "These values are gathered from the members' own records, and the series may have further members that aren't given here. A pair of members is compared in the methods that have both. The methods disagree on it if two put it in opposite orders, each by more than any stated margin, and it's otherwise too close to tell if one is within that margin. Signs are counted likewise. A percentage is null where the mean size is within the margin. Agreement between methods doesn't show that they're right.", "quantities": [{"quantity": "1000 over the static permittivity normal to the layers", "methods_and_checks": ["DFT in VASP at 0 K, in small ordered cells, from structures that the learned potential PET-MAD proposed. Each functional has its own relaxations. A ferroelectric cell's permittivity is that of one frozen domain. So a dopant or strain that makes it more polar can lower it here, and yet raise it at room temperature, by bringing the Curie point nearer. No such permittivity has a check against measurements. Of the checks against measurements that bear on such cells, r²SCAN+rVV10 passed 2 and missed 2, as the members' records say. None was of a superlattice. Undoped CaTiO₃'s permittivity in r²SCAN+rVV10 is about 290 to 590 along its axes, against a measured 170 at room temperature (quoted by Železný and others)."], "members": [{"member": "(001)", "note": "By formal charges, its ions' shifts give a polarisation in µC/cm² of 6.5 in r²SCAN+rVV10, 6.9 in PBEsol and 4.4 in the LDA. Its own record lists a doubt.", "r²SCAN+rVV10": 21.3, "PBEsol": 19.8, "LDA": 21.7}, {"member": "(110)", "r²SCAN+rVV10": 27.2, "PBEsol": 25.8, "LDA": 28.6}, {"member": "(111)", "r²SCAN+rVV10": 18.3, "PBEsol": 16.3, "LDA": 20.1}], "agreement": {"margin": 0.4, "all methods": {"on_each_member's_sign": {"agree": 3, "disagree": 0}, "on_each_pair's_order": {"agree": 3, "disagree": 0}}, "PBEsol against r²SCAN+rVV10": {"on_each_member's_sign": {"agree": 3, "disagree": 0}, "on_each_pair's_order": {"agree": 3, "disagree": 0}, "mean_difference": -1.63, "mean_absolute_difference_as_percent_of_the_mean_size": 7.3, "mean_absolute_difference_in_changes_between_members_as_percent_of_their_mean_size": 6.7}, "LDA against r²SCAN+rVV10": {"on_each_member's_sign": {"agree": 3, "disagree": 0}, "on_each_pair's_order": {"agree": 3, "disagree": 0}, "mean_difference": 1.2, "mean_absolute_difference_as_percent_of_the_mean_size": 5.4, "mean_absolute_difference_in_changes_between_members_as_percent_of_their_mean_size": 15.7}}}, {"quantity": "1000 over the mean static permittivity", "methods_and_checks": ["DFT in VASP at 0 K, in small ordered cells, from structures that the learned potential PET-MAD proposed. Each functional has its own relaxations. A ferroelectric cell's permittivity is that of one frozen domain. So a dopant or strain that makes it more polar can lower it here, and yet raise it at room temperature, by bringing the Curie point nearer. No such permittivity has a check against measurements. Of the checks against measurements that bear on such cells, r²SCAN+rVV10 passed 2 and missed 2, as the members' records say. None was of a superlattice. Undoped CaTiO₃'s permittivity in r²SCAN+rVV10 is about 290 to 590 along its axes, against a measured 170 at room temperature (quoted by Železný and others)."], "members": [{"member": "(001)", "note": "By formal charges, its ions' shifts give a polarisation in µC/cm² of 6.5 in r²SCAN+rVV10, 6.9 in PBEsol and 4.4 in the LDA. Its own record lists a doubt.", "r²SCAN+rVV10": 20.9, "PBEsol": 20.6, "LDA": 15.8}, {"member": "(110)", "r²SCAN+rVV10": 29.3, "PBEsol": 27.8, "LDA": 30.5}, {"member": "(111)", "r²SCAN+rVV10": 17.8, "PBEsol": 15.9, "LDA": 19.9}], "agreement": {"margin": 0.4, "all methods": {"on_each_member's_sign": {"agree": 3, "disagree": 0}, "on_each_pair's_order": {"agree": 2, "disagree": 1}}, "PBEsol against r²SCAN+rVV10": {"on_each_member's_sign": {"agree": 3, "disagree": 0}, "on_each_pair's_order": {"agree": 3, "disagree": 0}, "mean_difference": -1.23, "mean_absolute_difference_as_percent_of_the_mean_size": 5.4, "mean_absolute_difference_in_changes_between_members_as_percent_of_their_mean_size": 13.9}, "LDA against r²SCAN+rVV10": {"on_each_member's_sign": {"agree": 3, "disagree": 0}, "on_each_pair's_order": {"agree": 2, "disagree": 1}, "mean_difference": -0.6, "mean_absolute_difference_as_percent_of_the_mean_size": 12.4, "mean_absolute_difference_in_changes_between_members_as_percent_of_their_mean_size": 62.6}}}, {"quantity": "the permittivity between fields of ±1 MV/cm normal to the layers", "methods_and_checks": ["DFT in VASP at 0 K, in small ordered cells, from structures that the learned potential PET-MAD proposed. Each functional has its own relaxations. Of the checks against measurements that bear on such cells, r²SCAN+rVV10 passed none and missed 1, as the members' records say. None was of a superlattice."], "members": [{"member": "(001)", "note": "Its own record lists a doubt.", "r²SCAN+rVV10": 46.5, "PBEsol": 50.0, "LDA": 45.8}, {"member": "(110)", "r²SCAN+rVV10": 36.7, "PBEsol": 38.7, "LDA": 35.0}, {"member": "(111)", "r²SCAN+rVV10": 54.1, "PBEsol": 60.8, "LDA": 50.1}], "agreement": {"margin": 1.5, "all methods": {"on_each_member's_sign": {"agree": 3, "disagree": 0}, "on_each_pair's_order": {"agree": 3, "disagree": 0}}, "PBEsol against r²SCAN+rVV10": {"on_each_member's_sign": {"agree": 3, "disagree": 0}, "on_each_pair's_order": {"agree": 3, "disagree": 0}, "mean_difference": 4.07, "mean_absolute_difference_as_percent_of_the_mean_size": 8.9, "mean_absolute_difference_in_changes_between_members_as_percent_of_their_mean_size": 27.0}, "LDA against r²SCAN+rVV10": {"on_each_member's_sign": {"agree": 3, "disagree": 0}, "on_each_pair's_order": {"agree": 3, "disagree": 0}, "mean_difference": -2.13, "mean_absolute_difference_as_percent_of_the_mean_size": 4.7, "mean_absolute_difference_in_changes_between_members_as_percent_of_their_mean_size": 19.0}}}, {"quantity": "the gap, in eV", "methods_and_checks": ["DFT in VASP at 0 K, in small ordered cells, from structures that the learned potential PET-MAD proposed. Each functional has its own relaxations, but for the hybrids and any G₀W₀, which are on the r²SCAN+rVV10 structures. Of the checks against measurements that bear on such cells, HSE06 passed 1 and missed none, as the members' records say. None was of a superlattice."], "members": [{"member": "(001)", "note": "Its own record lists a doubt.", "r²SCAN+rVV10": 3.09, "PBEsol": 2.72, "LDA": 2.49, "HSE06": 4.28, "dielectric-dependent hybrid": 4.48}, {"member": "(110)", "r²SCAN+rVV10": 3.75, "PBEsol": 3.31, "LDA": 3.29, "HSE06": 4.99, "dielectric-dependent hybrid": 5.23}, {"member": "(111)", "r²SCAN+rVV10": 3.45, "PBEsol": 2.99, "LDA": 3.0, "HSE06": 4.62, "dielectric-dependent hybrid": 4.76}], "agreement": {"margin": 0.02, "all methods": {"on_each_member's_sign": {"agree": 3, "disagree": 0}, "on_each_pair's_order": {"agree": 3, "disagree": 0}}, "PBEsol against r²SCAN+rVV10": {"on_each_member's_sign": {"agree": 3, "disagree": 0}, "on_each_pair's_order": {"agree": 3, "disagree": 0}, "mean_difference": -0.423, "mean_absolute_difference_as_percent_of_the_mean_size": 12.3, "mean_absolute_difference_in_changes_between_members_as_percent_of_their_mean_size": 13.6}, "LDA against r²SCAN+rVV10": {"on_each_member's_sign": {"agree": 3, "disagree": 0}, "on_each_pair's_order": {"agree": 3, "disagree": 0}, "mean_difference": -0.503, "mean_absolute_difference_as_percent_of_the_mean_size": 14.7, "mean_absolute_difference_in_changes_between_members_as_percent_of_their_mean_size": 22.7}, "HSE06 against r²SCAN+rVV10": {"on_each_member's_sign": {"agree": 3, "disagree": 0}, "on_each_pair's_order": {"agree": 3, "disagree": 0}, "mean_difference": 1.2, "mean_absolute_difference_as_percent_of_the_mean_size": 35.0, "mean_absolute_difference_in_changes_between_members_as_percent_of_their_mean_size": 10.6}, "dielectric-dependent hybrid against r²SCAN+rVV10": {"on_each_member's_sign": {"agree": 3, "disagree": 0}, "on_each_pair's_order": {"agree": 3, "disagree": 0}, "mean_difference": 1.39, "mean_absolute_difference_as_percent_of_the_mean_size": 40.6, "mean_absolute_difference_in_changes_between_members_as_percent_of_their_mean_size": 25.8}}}]}